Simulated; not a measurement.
{"formula": "MgPd2Zn2", "space_group": "P4/mbm", "property": "relaxed structure and formation energy", "method": {"name": "r²SCAN", "program": "dft", "known_error": "On alloys and other crystals with few anions or none in our tests, it missed measured formation enthalpies by 0.05 eV per atom and volumes by 1.5% on average. Its competing phases and elements may have used any of our builds. Put on one zero, their energies agreed within 0.13 meV per atom in nine of ten, but about one magnetic run in fifty ended in another state."}, "notes": ["A learned potential took the relaxation's first steps, and DFT finished it. No distortion of lower symmetry was looked for, except any that an order of spins or orbitals brings, so the crystal may be unstable against one.", "The hull is built from a list of measured and predicted phases of these elements, in the same method. Most of those were relaxed by a learned potential and then loosely by DFT, which in a few left the potential's cell as it was.", "In our tests the cohesive energies of 22 transition metals missed by 0.4 eV per atom on average, and a compound carries its elements' errors in proportion.", "The states at the Fermi level are averaged over about 0.1 eV.", "The formation energy is relative to hcp Mg, fcc Pd (ferromagnetic in r²SCAN, unlike the real metal; the moments lower that metal by about 10 meV per Pd atom) and hcp Zn.", "Our list of phases has no other structure of this formula, so none was compared."], "structure": {"cell": {"a": 7.233, "c": 2.913}, "sites": [["Mg", "2a", 0, 0, 0], ["Pd", "4h", 0.1726, 0.6726, 0.5], ["Zn", "4g", 0.3752, 0.8752, 0]], "relaxed_in": "r²SCAN", "before_relaxation": {"source": "a calculated one from the Alexandria database", "space_group": "P4/mbm", "cell": {"a": 7.292, "c": 2.964}, "sites": [["Mg", "2a", 0, 0, 0], ["Pd", "4h", 0.1732, 0.6732, 0.5], ["Zn", "4g", 0.3754, 0.8754, 0]]}}, "values": {"formation_energy_eV_per_atom": -0.523, "energy_above_hull_meV_per_atom": 48, "cohesive_energy_eV_per_atom": 3.09, "band_gap_eV": 0.0, "states_at_fermi_level_per_eV_per_atom": 0.35, "unenhanced_sommerfeld_coefficient_mJ_per_K2_per_mol_of_atoms": 0.82, "density_g_per_cm3": 8.02, "volume_Å3_per_atom": 15.24, "magnetic_order": "none", "dimensions_of_bonding": 3, "is_polar": false, "nearest_neighbours_Å": {"Pd–Zn": 2.53, "Mg–Zn": 2.86}, "neighbours": {"Mg": "4 Zn at 2.86 Å, 2 Mg at 2.91 Å and 8 Pd at 3.05 Å", "Pd": "6 Zn (2 at 2.53 and 4 at 2.62 Å), 2 Pd at 2.91 Å and 4 Mg at 3.05 Å", "Zn": "6 Pd (2 at 2.53 and 4 at 2.62 Å), 3 Zn (1 at 2.55 and 2 at 2.91 Å) and 2 Mg at 2.86 Å"}, "lowest_mixture_of_other_formulas": [{"formula": "MgPd4Zn3", "space_group": "P4/mmm", "share_of_atoms": 0.6, "formation_energy_eV_per_atom": -0.634, "structure_is_from": "Alexandria"}, {"formula": "Mg2PdZn3", "space_group": "R-3m", "share_of_atoms": 0.3, "formation_energy_eV_per_atom": -0.409, "structure_is_from": "Alexandria"}, {"formula": "MgPd2Zn", "space_group": "P4/mmm", "share_of_atoms": 0.1, "formation_energy_eV_per_atom": -0.67, "structure_is_from": "OQMD"}], "energy_above_that_mixture_meV_per_atom": 48}, "notes_on_the_results": {"notes": ["No lower state came from starting with parallel spins."]}, "run_times": {"relaxation_and_ground_state": ["The learned potential PET-MAD, first guess at the structure, which DFT may not use (10 atoms): 12 s on 4 vCPUs (Intel Xeon).", "r²SCAN single point, 5 runs (10 atoms): from 8 s (216 k-points, light settings) to 23 s (216 k-points, spin-polarised, light settings) on 4 vCPUs, summing to 71 s.", "r²SCAN relaxation (10 atoms, 252 k-points, 7 steps): 18 s on 4 vCPUs (AMD EPYC).", "r²SCAN relaxation (10 atoms, 550 k-points, 4 steps): 7 s on 16 vCPUs (AMD EPYC).", "r²SCAN single point with band energies (10 atoms, 288 k-points, bands at 168 k-points): 8 s on 16 vCPUs (AMD EPYC).", "Together these used 11 vCPU-minutes."]}}